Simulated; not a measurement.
{"formula": "K2Ag2ThTe4", "space_group": "C2/m", "property": "band gap", "method": {"name": "HSE06, without phonons or spin–orbit coupling, but for the values that name the coupling", "program": "dft", "known_error": "In our tests on 80 compounds of Cu or Ag, HSE06 missed the measured gap by 0.35 eV on average, and was usually too narrow."}, "notes": ["The change that spin–orbit coupling makes to the gap is from HSE06 made self-consistent with it."], "values": {"band_gap_eV": 1.12, "gap_type": "direct", "valence_top_at": "Γ", "conduction_bottom_at": "Γ", "least_direct_gap_eV": 1.12, "band_gap_with_spin_orbit_eV": 1.04, "least_direct_gap_with_spin_orbit_eV": 1.04}, "structure": {"cell": {"a": 16.289, "b": 4.507, "c": 8.445, "beta": 110.47}, "sites": [["K", "4i", 0.1345, 0, 0.5722], ["Ag", "4i", 0.3143, 0, 0.007], ["Th", "2a", 0, 0, 0], ["Te", "4i", 0.2012, 0, 0.2083], ["Te", "4i", 0.4859, 0, 0.2498]], "relaxed_in": "r²SCAN+rVV10", "starting_structure": "a calculated one from the Alexandria database"}, "ground_state": {"method": "r²SCAN+rVV10", "program": "dft", "energy_above_hull_meV_per_atom": 0, "band_gap_eV": 0.88, "band_gap_with_spin_orbit_eV": 0.82, "magnetic_order": "none"}, "run_times": {"this_property": ["HSE06 single point with band energies (9 atoms, 72 k-points, bands at 2 k-points): 57 s on 16 vCPUs (Intel Xeon).", "HSE06 single point, 2 runs (9 atoms): 6 s (16 k-points) and 48 s (72 k-points) on 16 vCPUs.", "HSE06+SOC single point (9 atoms, 16 k-points): 38 s on 16 vCPUs (AMD EPYC).", "Together these used 40 vCPU-minutes."]}}